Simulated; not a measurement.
{"formula": "NaBa3BiO6", "space_group": "R-3c", "property": "phonon spectrum", "method": {"name": "harmonic phonons by finite displacements in r²SCAN", "program": "The DFT code for the forces and phonopy 4.13 for the interpolation, with our own scripts for the force constants and sums", "known_error": "In our tests of r²SCAN on insulators without moments, the highest optical frequency at Γ, without any longitudinal shift, was typically 1.3% from the measured one (91 crystals) and the entropy at 298 K 1.2% (62), with nine in ten within about 6 and 4%, but one soft polar mode was 30% too low."}, "notes": ["The force constants are from frozen waves at 4 distinct wavevectors, on a superlattice that is at least 14 Å across.", "The LO–TO splitting is from Born charges and ε∞ found by perturbation theory with r²SCAN.", "The sums over the modes are given whether or not the crystal survives to each temperature, and leave out anharmonicity and thermal expansion.", "An instability between the calculated wavevectors could be missed, as could a weak one to a uniform strain.", "The Debye temperature is that of a Debye spectrum with the same mean frequency, and can lie far from the usual one, which rests on the sound waves.", "The dispersion's lines are in the reciprocal axes of the conventional cell, and run from Γ up to the wave that doubles the primitive cell. A point with * is interpolated, which is least sure for the lowest branches, and can make a real mode imaginary. At ζ = 0 the longitudinal modes have their shift for that direction.", "Wavevectors q are in the reciprocal axes of the conventional cell.", "The vibrations are calculated without spin–orbit coupling, which can shift them with such heavy atoms.", "The remaining notes are on the crystal's structure and ground state.", "The gap in r²SCAN is typically 20 to 30% too narrow, by our tests."], "structure": {"cell": {"a": 10.432, "c": 12.121}, "sites": [["Na", "6a", 0, 0, 0.25], ["Ba", "18e", 0.3504, 0, 0.25], ["Bi", "6b", 0, 0, 0], ["O", "36f", 0.0214, 0.1753, 0.3972]], "relaxed_in": "r²SCAN", "starting_structure": "a calculated one from the Materials Project"}, "values": {"has_imaginary_modes": false, "highest_frequency_cm-1": 562, "optical_frequencies_at_gamma_cm-1": [77, 77, 77, 84, 88, 90, 90, 97, 98, 98, 110, 110, 113, 117, 117, 127, 127, 134, 137, 141, 148, 148, 165, 165, 166, 166, 176, 180, 180, 190, 190, 195, 238, 242, 242, 252, 253, 265, 265, 267, 267, 302, 315, 315, 316, 324, 324, 334, 334, 355, 361, 442, 442, 450, 450, 456, 483, 483, 487, 489, 489, 552, 555], "frequencies_at_zone_boundary_cm-1": {"q = (1/2, 0, 1/2)": [54, 54, 59, 59, 77, 77, 86, 86, 92, 92, 97, 97, 101, 101, 106, 106, 111, 111, 124, 124, 142, 142, 150, 150, 158, 158, 162, 162, 166, 166, 182, 182, 186, 186, 222, 222, 251, 251, 256, 256, 258, 258, 282, 282, 295, 295, 324, 324, 329, 329, 350, 350, 368, 368, 439, 439, 451, 451, 476, 476, 482, 482, 527, 527, 557, 557], "q = (0, 1/2, 1)": [57, 63, 68, 69, 75, 76, 82, 82, 84, 87, 90, 95, 101, 108, 108, 113, 121, 128, 131, 132, 132, 137, 140, 147, 149, 154, 160, 162, 164, 165, 169, 173, 189, 208, 215, 231, 238, 251, 252, 254, 261, 264, 269, 286, 301, 302, 312, 313, 326, 334, 349, 354, 373, 379, 420, 433, 452, 456, 468, 481, 493, 494, 509, 532, 558, 562], "q = (0, 0, 3/2)": [70, 70, 75, 75, 75, 75, 91, 91, 91, 91, 98, 98, 98, 98, 103, 103, 118, 118, 133, 133, 136, 136, 136, 136, 152, 152, 163, 163, 163, 163, 178, 178, 178, 178, 237, 237, 255, 255, 255, 255, 256, 256, 285, 285, 285, 285, 312, 312, 339, 339, 339, 339, 381, 381, 436, 436, 436, 436, 482, 482, 506, 506, 506, 506, 562, 562]}, "dispersion_cm-1": {"(ζ, 0, 0)": {"ζ = 0": [0, 0, 0, 77, 77, 78, 84, 88, 90, 90, 97, 98, 100, 110, 110, 113, 117, 117, 127, 131, 134, 137, 141, 148, 165, 165, 166, 166, 176, 178, 180, 180, 190, 190, 195, 238, 242, 242, 252, 253, 265, 266, 267, 302, 308, 315, 315, 316, 324, 334, 334, 355, 361, 388, 442, 442, 450, 452, 456, 483, 487, 489, 489, 552, 552, 555], "ζ = 3/4*": [58, 59, 64, 68, 75, 80, 82, 83, 89, 92, 93, 95, 104, 106, 107, 113, 114, 116, 121, 133, 135, 140, 142, 146, 154, 156, 162, 163, 163, 165, 167, 170, 191, 199, 221, 238, 241, 247, 252, 255, 264, 267, 273, 282, 286, 304, 314, 322, 324, 331, 348, 356, 371, 378, 422, 428, 454, 455, 468, 482, 491, 501, 510, 528, 558, 562], "ζ = 3/2": [57, 63, 68, 69, 75, 76, 82, 82, 84, 87, 90, 95, 101, 108, 108, 113, 121, 128, 131, 132, 132, 137, 140, 147, 149, 154, 160, 162, 164, 165, 169, 173, 189, 208, 215, 231, 238, 251, 252, 254, 261, 264, 269, 286, 301, 302, 312, 313, 326, 334, 349, 354, 373, 379, 420, 433, 452, 456, 468, 481, 493, 494, 509, 532, 558, 562]}, "(ζ, ζ, 0)": {"ζ = 0": [0, 0, 0, 77, 77, 78, 84, 88, 90, 90, 97, 98, 100, 110, 110, 113, 117, 117, 127, 131, 134, 137, 141, 148, 165, 165, 166, 166, 176, 178, 180, 180, 190, 190, 195, 238, 242, 242, 252, 253, 265, 266, 267, 302, 308, 315, 315, 316, 324, 334, 334, 355, 361, 388, 442, 442, 450, 452, 456, 483, 487, 489, 489, 552, 552, 555], "ζ = 1/3*": [48, 51, 67, 72, 75, 80, 84, 86, 87, 92, 92, 98, 99, 100, 101, 110, 118, 120, 129, 130, 139, 139, 147, 147, 157, 159, 163, 163, 165, 166, 169, 175, 189, 201, 222, 225, 238, 249, 252, 254, 263, 269, 275, 278, 302, 302, 313, 319, 325, 333, 343, 357, 371, 379, 425, 436, 452, 456, 466, 480, 490, 494, 504, 537, 556, 561], "ζ = 1/2": [57, 63, 68, 69, 75, 76, 82, 82, 84, 87, 90, 95, 101, 108, 108, 113, 121, 128, 131, 132, 132, 137, 140, 147, 149, 154, 160, 162, 164, 165, 169, 173, 189, 208, 215, 231, 238, 251, 252, 254, 261, 264, 269, 286, 301, 302, 312, 313, 326, 334, 349, 354, 373, 379, 420, 433, 452, 456, 468, 481, 493, 494, 509, 532, 558, 562]}, "(0, 0, ζ)": {"ζ = 0": [0, 0, 0, 77, 77, 80, 84, 88, 90, 90, 97, 98, 98, 110, 110, 117, 117, 126, 127, 127, 134, 137, 141, 148, 148, 165, 165, 166, 166, 176, 180, 180, 190, 190, 196, 238, 242, 242, 252, 265, 265, 267, 267, 273, 315, 315, 316, 324, 324, 334, 334, 355, 361, 369, 442, 442, 450, 450, 483, 483, 487, 489, 489, 547, 552, 555], "ζ = 3/4*": [46, 46, 71, 71, 75, 75, 84, 84, 87, 87, 89, 97, 104, 106, 106, 111, 115, 115, 129, 130, 130, 143, 146, 146, 147, 158, 160, 160, 165, 165, 173, 173, 193, 193, 214, 243, 246, 246, 256, 257, 262, 262, 270, 270, 304, 304, 314, 321, 321, 340, 351, 351, 361, 378, 426, 426, 459, 459, 472, 477, 477, 512, 512, 527, 557, 560], "ζ = 3/2": [70, 70, 75, 75, 75, 75, 91, 91, 91, 91, 98, 98, 98, 98, 103, 103, 118, 118, 133, 133, 136, 136, 136, 136, 152, 152, 163, 163, 163, 163, 178, 178, 178, 178, 237, 237, 255, 255, 255, 255, 256, 256, 285, 285, 285, 285, 312, 312, 339, 339, 339, 339, 381, 381, 436, 436, 436, 436, 482, 482, 506, 506, 506, 506, 562, 562]}}, "density_of_states": {"bin_width_cm-1": 40, "percent_of_modes": [1, 8, 18, 13, 12, 3, 11, 7, 7, 3, 3, 6, 5, 4, 1]}, "mean_frequency_cm-1": 240, "mean_frequency_by_element_cm-1": {"Na": 194, "Ba": 105, "Bi": 158, "O": 329}, "debye_temperature_of_the_mean_frequency_K": 460, "widest_gap_cm-1": 32, "branch_groups": [{"branches": 54, "range_cm-1": [0, 388], "kinetic_energy_percent": {"O": 45, "Ba": 33, "Na": 11, "Bi": 11}}, {"branches": 12, "range_cm-1": [420, 562], "kinetic_energy_percent": {"O": 97}}], "zero_point_energy_meV_per_atom": 44.6, "vibrational_free_energy_meV_per_atom": {"50 K": 44, "100 K": 41, "200 K": 26, "298 K": 2, "600 K": -114, "1000 K": -325}, "vibrational_entropy_J_per_K_mol_atoms": {"50 K": 2.8, "100 K": 8.9, "200 K": 19.8, "298 K": 28.0, "600 K": 44.2, "1000 K": 56.6}, "isochoric_heat_capacity_J_per_K_mol_atoms": {"50 K": 5.7, "100 K": 12.3, "200 K": 19.1, "298 K": 21.8, "600 K": 24.0, "1000 K": 24.6}, "isochoric_specific_heat_at_298_K_J_per_g_K": 0.324, "mean_on_site_force_constant_N_per_m": {"Na": 55, "Ba": 103, "Bi": 459, "O": 118}, "rms_displacement_along_one_axis_at_298_K_Å": {"Na": 0.112, "Ba": 0.085, "Bi": 0.065, "O": 0.1}, "rms_displacement_along_one_axis_at_0_K_Å": {"Na": 0.065, "Ba": 0.036, "Bi": 0.027, "O": 0.063}, "rms_displacement_by_axis_at_298_K_Å": {"Na": {"c": 0.09, "perpendicular to c": 0.122}, "Ba": {"c": 0.085, "perpendicular to c": 0.086}, "Bi": {"c": 0.064, "perpendicular to c": 0.065}, "O": {"c": 0.094, "perpendicular to c": 0.103}}}, "ground_state": {"method": "r²SCAN", "program": "dft", "energy_above_hull_meV_per_atom": 0, "magnetic_order": "none"}, "notes_on_the_results": {"notes": ["The optical frequencies at Γ are without the shift of the longitudinal modes, which takes none above the highest.", "The zone's boundary is listed only where a wave doubles the cell. The softest mode there has 66% of its kinetic energy on Ba and 22% on Bi, and moves the atoms mostly perpendicular to c. Ba moves furthest."]}, "run_times": {"this_property": ["r²SCAN single point (22 atoms, 4×4×4 k-mesh): 18 s on 4 vCPUs (AMD EPYC).", "r²SCAN single point, 56 runs: from 9 s (22 atoms, 4×4×4 k-mesh) to 39 s (44 atoms, 32 k-points) on 16 vCPUs (AMD EPYC), summing to 24 min.", "r²SCAN DFPT permittivity and Born charges with their ground state (22 atoms, 54 k-points, further k-points of its own for the field's response): 20 s on 16 vCPUs (AMD EPYC).", "phonopy, phonon spectrum and thermal properties from given force constants (22 atoms): 4 s on 4 vCPUs (AMD EPYC).", "phonopy, phonon density of states from given force constants (22 atoms): 2 s on 4 vCPUs (AMD EPYC).", "phonopy, phonon dispersion from given force constants (22 atoms): 2 s on 4 vCPUs (AMD EPYC).", "Together these used 6.6 vCPU-hours."]}}